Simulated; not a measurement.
{"formula": "Ba2CaWO6", "space_group": "I4/m", "property": "lattice thermal conductivity", "of": {"temperature_K": 300}, "method": {"name": "the phonons' Boltzmann equation with three-phonon, four-phonon and isotope scattering, and wave-like tunnelling between branches, on forces from r²SCAN", "program": "The DFT code, phono3py 4.13 and FourPhonon 1.3, with our own scripts for the force constants", "known_error": "In our test of r²SCAN near 300 K on 7 crystals with such strongly damped phonons, it was typically a factor of 1.4 from the measured value, and mostly too low."}, "notes": ["The conductivity is a mean over directions, for the perfect lattice as it is at 0 K, whether or not that survives to this temperature.", "The force constants were fitted to the forces in 128 randomly displaced supercells, with Born charges found by perturbation theory with r²SCAN.", "The strongest bonds set the cubic forces' share, which says little of a loosely held atom.", "The carriers' medians are weighted by the heat that each mode carries, and that of the free path needn't be the product of the other two. These medians follow whichever modes still carry the heat, so more scattering can raise them.", "Branches are counted from the lowest at each wavevector.", "The phonons' mesh has 810 wavevectors, and a listed mode's share of the heat is that of all its equivalent wavevectors together. The modes nearest Γ also stand for the longer waves that the mesh misses, so their shares, and those of the lowest frequencies, depend on the mesh. The four-phonon rates are sampled at random, so the lifetime and share of a mode that is scattered mostly that way can be far off.", "Tunnelling between branches is in the conductivity, and is left out of the shares of the heat and of the medians.", "The grains' walls are taken to scatter every phonon. The values by axis within one grain have the bulk crystal's tunnelling.", "An element's sites are numbered in the order in which the structure lists them.", "Wavevectors q are in the reciprocal axes of the conventional cell.", "The values leave out spin–orbit coupling.", "The remaining notes are on the crystal's structure and ground state.", "In a wide-gap oxide of Ti, V, Nb, Ta, Mo or W, the gap in r²SCAN is typically 0 to 15% below the measured edge of absorption, by our tests."], "caution": "Some of these results are doubtful; see the notes after them.", "structure": {"cell": {"a": 5.928, "c": 8.44}, "sites": [["Ba", "4d", 0, 0.5, 0.25], ["Ca", "2a", 0, 0, 0], ["W", "2b", 0, 0, 0.5], ["O", "4e", 0, 0, 0.2716], ["O", "8h", 0.2442, 0.2998, 0]], "relaxed_in": "r²SCAN", "starting_structure": "a measured one from the Crystallography Open Database"}, "values": {"conductivity_W_per_m_K": 1.5, "conductivity_by_axis_W_per_m_K": {"a": 1.5, "b": 1.5, "c": 1.5}, "isotopically_pure_conductivity_W_per_m_K": 1.5, "conductivity_in_100_nm_grains_W_per_m_K": 1.4, "conductivity_by_axis_within_one_100_nm_grain_W_per_m_K": {"a": 1.4, "b": 1.4, "c": 1.4}, "frequency_below_which_heat_is_carried_in_100_nm_grains_cm-1": {"50%": 111, "90%": 363}, "percent_of_heat_by_the_lowest_three_branches_in_100_nm_grains": 35, "lattice_thermal_diffusivity_mm2_per_s": 0.64, "isochoric_heat_capacity_MJ_per_m3_K": 2.28, "heat_carriers": {"median_free_path_nm": 1.7, "median_speed_km_per_s": 1.9, "median_lifetime_ps": 1.1, "percent_of_heat_capacity_that_carries_half_the_heat": 9.9}, "frequency_below_which_heat_is_carried_cm-1": {"50%": 107, "90%": 352}, "percent_of_heat_by_frequency_cm-1": {"0 to 50": 22, "50 to 100": 25, "100 to 150": 22, "150 to 200": 3, "200 to 250": 2, "250 to 300": 7, "300 to 350": 9, "350 to 400": 6, "over 400": 4}, "percent_of_heat_by_branch": {"1": 12, "2": 20, "3": 5, "4": 5, "5": 2, "6": 3, "7 to 30": 52}, "modes_that_carry_the_most_heat": [{"branch": 2, "at": "q = (1/9, 0, 0)", "equivalent_wavevectors": 4, "frequency_cm-1": 21, "speed_km_per_s": 3.4, "lifetime_ps": 15, "percent_of_heat": 3.5}, {"branch": 1, "at": "q = (1/9, 0, 1/5)", "equivalent_wavevectors": 8, "frequency_cm-1": 29, "speed_km_per_s": 2.9, "lifetime_ps": 4.7, "percent_of_heat": 1.7}, {"branch": 3, "at": "q = (1/9, 0, 0)", "equivalent_wavevectors": 4, "frequency_cm-1": 34, "speed_km_per_s": 5.4, "lifetime_ps": 2.4, "percent_of_heat": 1.4}, {"branch": 4, "at": "q = (2/9, 1/9, 0)", "equivalent_wavevectors": 4, "frequency_cm-1": 72, "speed_km_per_s": 4.0, "lifetime_ps": 4.8, "percent_of_heat": 1.2}, {"branch": 2, "at": "q = (1/9, 0, 1/5)", "equivalent_wavevectors": 8, "frequency_cm-1": 31, "speed_km_per_s": 2.9, "lifetime_ps": 3.2, "percent_of_heat": 1.1}, {"branch": 2, "at": "q = (1/9, 1/9, 1/5)", "equivalent_wavevectors": 8, "frequency_cm-1": 38, "speed_km_per_s": 2.8, "lifetime_ps": 3.9, "percent_of_heat": 1.1}, {"branch": 4, "at": "q = (1/9, 2/9, 0)", "equivalent_wavevectors": 4, "frequency_cm-1": 74, "speed_km_per_s": 4.1, "lifetime_ps": 4.3, "percent_of_heat": 1.1}, {"branch": 2, "at": "q = (1/9, 1/9, 0)", "equivalent_wavevectors": 4, "frequency_cm-1": 26, "speed_km_per_s": 2.9, "lifetime_ps": 7.0, "percent_of_heat": 1.1}], "heat_capacity_weighted_anharmonic_linewidth_percent_of_frequency": 5.0, "cubic_forces_at_classical_thermal_displacements_percent_of_harmonic": 15, "four_phonon_percent_of_heat_carrying_phonons_scattering": 27, "tunnelling_percent_of_conductivity": 23}, "ground_state": {"method": "r²SCAN", "program": "dft", "energy_above_hull_meV_per_atom": 0, "magnetic_order": "none"}, "notes_on_the_results": {"notes": ["The conductivity would be 43% higher without four-phonon scattering, and 3% lower in the relaxation-time approximation.", "Our own correction for the longest sound waves, which phono3py's mesh samples poorly, gives 5% of the conductivity.", "Tunnelling isn't calculated again for the mean values without four-phonon scattering, with one isotope of each element and in grains, but is held at 0.33 W/(m K).", "By the fitted force constants, the lowest optical mode at Γ is 31 cm⁻¹, with 98% of its kinetic energy on O (51% on O1 and 46% on O2); and the lowest mode of the waves that double the cell, at q = (1/2, 1/2, 0), is 57 cm⁻¹, with 55% of its kinetic energy on O (28% on O1 and 28% on O2) and 45% on Ba. Under 40 cm⁻¹ the fit can be off by tens of cm⁻¹, and can hide a weak instability.", "At 300 K its phonons are strongly damped. Heat then also shifts their frequencies, which is left out, and can change the value by a third or more.", "A separate calculation of its harmonic spectrum, by frozen waves, found no imaginary mode at its own wavevectors."]}, "run_times": {"this_property": ["Drawing of randomly displaced supercells: 2 s on 4 vCPUs (AMD EPYC).", "r²SCAN single point, 116 runs: from 7 s (30 atoms, 4 k-points) to 23 s (40 atoms, 2×2×2 k-mesh) on 4 vCPUs (AMD EPYC), summing to 32 min.", "r²SCAN single point, 16 runs (50 atoms): from 8 s (9 k-points) to 13 s (2×2×2 k-mesh) on 16 vCPUs (AMD EPYC), summing to 2.8 min.", "r²SCAN DFPT permittivity and Born charges with their ground state (10 atoms, 4×4×4 k-mesh, further k-points of its own for the field's response): 8 s on 16 vCPUs (AMD EPYC).", "phono3py and FourPhonon, phonon Boltzmann transport with three-phonon scattering and randomly sampled four-phonon processes, after a fit of force constants to given forces (10 atoms, 810 three-phonon q-points): 4.3 min on 16 vCPUs (AMD EPYC).", "Together these used 4.1 vCPU-hours."]}}